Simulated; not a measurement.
{"formula": "SrCaP2", "space_group": "P-62m", "property": "Seebeck coefficient against doping and temperature", "of": {"carriers": "electrons"}, "method": {"name": "Boltzmann equation at a constant relaxation time, on r²SCAN's bands with spin–orbit coupling and without rVV10", "program": "The DFT code and BoltzTraP2 26.3.1", "known_error": "In our tests on 18 doped crystals with gaps under 1 eV in r²SCAN, it missed 76 measured coefficients by 24 μV/K in the median, and nine in ten by under 100."}, "notes": ["BoltzTraP2 interpolated the bands from 175 k-points that symmetry leaves distinct, and misses further points near the edges by about 1 meV.", "Each mass is that of one parabolic band with as many electrons and the same conductivity or Seebeck coefficient. Those are of the electrons alone, and count the undoped crystal's own among them.", "While one sign of carrier conducts, the coefficient depends on how the relaxation time changes with energy, and not on its length. The second set of values has scattering in proportion to the density of states, which in doped crystals missed measurements by more, nearly always falling short, and sometimes had the wrong sign.", "The highest power factor is sought among the dopings of 10¹⁷ to 10²¹ per cm³ that give the coefficient the carriers' own sign, and leave the Fermi level within 0.5 eV of the gap.", "Doping only moves the Fermi level in the static crystal's bands, which is crude at 10²¹ per cm³. Phonon drag and polarons are left out, and whether the crystal can be so doped or so heated isn't calculated."], "caution": "Some of these results are doubtful; see the notes after them.", "structure": {"cell": {"a": 7.794, "c": 5.924}, "sites": [["Sr", "3f", 0.3618, 0, 0], ["Ca", "3g", 0.6927, 0, 0.5], ["P", "2e", 0, 0, 0.194], ["P", "4h", "1/3", "2/3", 0.3093]], "relaxed_in": "r²SCAN+rVV10", "starting_structure": "a calculated one, made by putting other elements into a structure from the Materials Project or the Crystallography Open Database and relaxing it with the learned potential PET-OMat"}, "values": {"net_doping_per_cm3": [1e+18, 1e+19, 1e+20, 1e+21], "seebeck_coefficient_microvolt_per_K": {"300 K": [-491, -302, -176, -65], "600 K": [-657, -466, -281, -114], "900 K": [-292, -504, -333, -149]}, "seebeck_coefficient_with_scattering_by_density_of_states_microvolt_per_K": {"300 K": [-394, -203, -54, -41], "600 K": [-520, -331, -155, -58], "900 K": [-71, -376, -225, -82]}, "seebeck_coefficient_by_axis_microvolt_per_K": {"a": {"300 K": [-445, -252, -95, -88], "600 K": [-568, -403, -230, -168], "900 K": [296, -388, -350, -220]}, "c": {"300 K": [-498, -310, -186, -65], "600 K": [-665, -471, -285, -112], "900 K": [-443, -514, -332, -144]}}, "conductivity_over_relaxation_time_1e18_per_ohm_m_s": {"300 K": [0.066, 0.65, 5.9, 52], "600 K": [0.056, 0.55, 5.4, 48], "900 K": [0.15, 0.51, 4.8, 43]}, "conductivity_over_relaxation_time_by_axis_1e18_per_ohm_m_s": {"a": {"300 K": [0.014, 0.14, 0.92, 2.7], "600 K": [0.0072, 0.069, 0.58, 3.8], "900 K": [0.045, 0.061, 0.51, 4.6]}, "c": {"300 K": [0.17, 1.7, 16, 150], "600 K": [0.15, 1.5, 15, 140], "900 K": [0.35, 1.4, 13, 120]}}, "undoped_seebeck_coefficient_microvolt_per_K": {"600 K": -163, "900 K": -133}, "undoped_seebeck_coefficient_with_scattering_by_density_of_states_microvolt_per_K": {"600 K": 27, "900 K": 73}, "undoped_seebeck_coefficient_by_axis_microvolt_per_K": {"a": {"600 K": 528, "900 K": 399}, "c": {"600 K": -427, "900 K": -331}}, "undoped_conductivity_over_relaxation_time_1e18_per_ohm_m_s": {"600 K": 0.006, "900 K": 0.13}, "undoped_conductivity_over_relaxation_time_by_axis_1e18_per_ohm_m_s": {"a": {"600 K": 0.0025, "900 K": 0.054}, "c": {"600 K": 0.013, "900 K": 0.29}}, "undoped_carriers_of_each_sign_per_cm3": {"600 K": 6.2e+16, "900 K": 1.5e+18}, "fermi_level_above_the_conduction_band_bottom_eV": {"300 K": [-0.07, -0.01, 0.07, 0.2], "600 K": [-0.23, -0.11, 0.02, 0.19], "900 K": [-0.37, -0.24, -0.06, 0.16]}, "conductivity_mass_in_electron_masses": {"300 K": [0.43, 0.43, 0.48, 0.54], "600 K": [0.51, 0.51, 0.52, 0.59], "900 K": [0.58, 0.58, 0.59, 0.65]}, "seebeck_mass_in_electron_masses": {"300 K": [0.98, 1.0, 1.7, 2.2], "600 K": [1.8, 1.9, 2.0, 2.1], "900 K": [2.0, 2.0, 2.0, 2.0]}, "highest_power_factor_over_relaxation_time_1e10_W_per_m_K2_s": {"300 K": 34, "600 K": 69, "900 K": 98}, "doping_at_that_power_factor_per_cm3": {"300 K": 4e+20, "600 K": 6e+20, "900 K": 8e+20}, "seebeck_coefficient_at_that_power_factor_microvolt_per_K": {"300 K": -122, "600 K": -156, "900 K": -170}, "gap_of_these_bands_eV": 0.73}, "ground_state": {"method": "r²SCAN+rVV10", "program": "dft", "energy_above_hull_meV_per_atom": 0, "magnetic_order": "none"}, "notes_on_the_results": {"notes": ["The undoped crystal's own electrons and holes change the coefficient by 10 μV/K or more up to 10¹⁹ per cm³ at 900 K, and the second set's often at heavier doping and lower temperature too. Those values hang on the gap, and on giving electrons and holes the same relaxation time. r²SCAN usually makes a gap too narrow. HSE06 gives these bands a gap of 1.11 eV.", "The bands have a gap of 0.73 eV, against a gap of 0.74 eV without spin–orbit coupling.", "Within 0.3 eV of their bottom, the conduction bands have minima at A (one valley), at A (one valley, 0.13 eV higher), at H (one valley, in one spin–orbit branch, 0.14 eV higher) and at M (3 valleys, 0.24 eV higher). Valleys with a barrier of under 15 meV between them count as one. Where the coupling parts the spins, a valley that is named for a point may lie beside it.", "The undoped values hang on the gap, and the coefficient above all on the assumption that electrons and holes have the same relaxation time. At 600 and 900 K the two sets disagree even in its sign, so the bands alone don't settle it. At 600 K they hold only for a perfect crystal, since a real one's defects can outnumber so few carriers. At 300 K the gap is too wide for the sums to give them.", "The values without an axis are for grains of all orientations side by side. It can conduct under 5% as well in the plane of a and b as it does at best, so the coefficient there is of little use, and a few carriers of the other sign can set it.", "The remaining notes are on the crystal's structure and ground state.", "At its size, the gap in r²SCAN+rVV10 is typically 20 to 40% too narrow, by our tests, and can be under half the real one."]}, "run_times": {"this_property": ["r²SCAN single point, 2 runs (12 atoms): 8 s (36 k-points) and 18 s (175 k-points) on 4 vCPUs (AMD EPYC).", "r²SCAN single point with band energies (12 atoms, 96 k-points, bands at 65 k-points): 12 s on 16 vCPUs (AMD EPYC).", "r²SCAN single point with band energies, 2 runs (12 atoms, 96 k-points): 12 s (bands at 6 k-points) and 19 s (bands at 22 k-points) on 4 vCPUs (AMD EPYC).", "r²SCAN+SOC single point with band energies, 3 runs (12 atoms, 80 k-points): from 16 s (bands at 20 k-points) to 60 s (bands at 103 k-points) on 16 vCPUs (AMD EPYC), summing to 2.2 min.", "BoltzTraP2, band interpolation and Boltzmann transport (12 atoms, 18 bands, 175 irreducible k-points): 5 s on 4 vCPUs (AMD EPYC).", "BoltzTraP2, band interpolation and search for valleys (12 atoms, 18 bands, 175 irreducible k-points): 3 s on 4 vCPUs (AMD EPYC).", "Together these used 42 vCPU-minutes."]}}